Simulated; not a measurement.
{"formula": "Sr3Mn2NbO9", "space_group": "P-3m1", "property": "band gap", "method": {"name": "HSE06, without phonons or spin–orbit coupling", "program": "dft", "known_error": "In our tests on 44 magnetic insulators of 3d metals, HSE06 missed the measured gap, mostly an edge of absorption, by 0.7 eV on average, and was usually too wide."}, "notes": ["Whether the gap is direct is judged in the zone of the magnetic cell, which is twice as large as the crystal's primitive cell and folds its bands.", "The remaining notes are on the crystal's structure and ground state.", "r²SCAN+U can choose the wrong magnetic order, or give one to a crystal that really has none."], "caution": "The crystal's structure or ground state is in some doubt; see the notes after the results.", "values": {"band_gap_eV": 1.65, "gap_type": "indirect, but nearly direct", "least_direct_gap_eV": 1.67, "sizes_of_the_largest_moments_within_atomic_spheres_μB": {"Mn": 3.01, "O": 0.12}}, "structure": {"cell": {"a": 5.526, "c": 6.791}, "sites": [["Sr", "1a", 0, 0, 0], ["Sr", "2d", "1/3", "2/3", 0.3204], ["Mn", "2d", "1/3", "2/3", 0.8411], ["Nb", "1b", 0, 0, 0.5], ["O", "3e", 0.5, 0, 0], ["O", "6i", 0.1678, 0.8322, 0.6684]], "relaxed_in": "r²SCAN+U (U = 1.7 eV on Mn)", "starting_structure": "a calculated one from the Alexandria database"}, "ground_state": {"method": "r²SCAN+U", "program": "dft", "energy_above_hull_meV_per_atom": 0, "band_gap_eV": 0.77, "magnetic_order": "antiferromagnetic"}, "notes_on_the_results": {"notes": ["The remaining notes are on the crystal's structure and ground state.", "In its magnetic order, a distortion strains the crystal by up to 2.5% and shifts atoms by up to 0.06 Å, which is averaged out in the structure that is given."]}, "run_times": {"this_property": ["HSE06 single point with band energies (30 atoms, 18 k-points, bands at 10 k-points, spin-polarised): 90 s on 16 vCPUs (AMD EPYC)."]}}